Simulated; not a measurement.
{"formula": "K3LiSiO4", "space_group": "P2_1/c", "property": "Bader charges", "method": {"name": "r²SCAN, with Bader's analysis of the density", "program": "our DFT code", "known_error": "In our tests on over 100 crystals, our DFT code's and VASP's mean charges of an element differed by 0.01 e in the median, and by about 0.3 e at most, in perchlorates, where our DFT code's match a calculation with all the electrons."}, "notes": ["A Bader charge is not an oxidation state: in a salt it's usually smaller, and in an alloy it also counts how the atoms share the space.", "Our own script averages the atoms' charges, and gives any maximum of the density on a bond between two like atoms of a non-metal or metalloid to those atoms.", "The remaining notes are on the crystal's structure and ground state.", "The gap in r²SCAN is typically 20 to 30% too narrow, by our tests."], "structure": {"cell": {"a": 11.273, "b": 9.67, "c": 11.771, "beta": 121.46}, "sites": [["K", "4e", 0.1433, 0.0807, 0.1088], ["K", "4e", 0.1617, 0.0905, 0.591], ["K", "4e", 0.1879, 0.7417, 0.5298], ["K", "4e", 0.3106, 0.7319, 0.8407], ["K", "4e", 0.3471, 0.0873, 0.458], ["K", "4e", 0.3544, 0.0825, 0.9399], ["Li", "4e", 0.0139, 0.1346, 0.2834], ["Li", "4e", 0.4829, 0.1217, 0.7638], ["Si", "4e", 0.0242, 0.1123, 0.7833], ["Si", "4e", 0.4806, 0.1253, 0.2662], ["O", "4e", 0.0439, 0.7038, 0.6465], ["O", "4e", 0.0954, 0.5451, 0.8614], ["O", "4e", 0.1103, 0.5228, 0.3738], ["O", "4e", 0.1232, 0.2219, 0.7632], ["O", "4e", 0.3783, 0.2282, 0.1416], ["O", "4e", 0.3966, 0.5578, 0.2542], ["O", "4e", 0.3993, 0.5105, 0.7768], ["O", "4e", 0.4563, 0.7249, 0.101]], "relaxed_in": "r²SCAN", "starting_structure": "a measured one from the Crystallography Open Database"}, "values": {"mean_charges_e": {"K": 0.84, "Li": 0.88, "Si": 3.27, "O": -1.67}, "mean_basin_volumes_Å3": {"K": 19.0, "Li": 3.0, "Si": 2.9, "O": 18.5}}, "ground_state": {"method": "r²SCAN", "program": "our DFT code", "energy_above_hull_meV_per_atom": 0, "magnetic_order": "none"}, "run_times": {"this_property": ["Our DFT code, r²SCAN single point with Bader charges (72 atoms, 32 k-points): 49 s on 16 vCPUs (AMD EPYC)."]}}